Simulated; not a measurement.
{"formula": "Ag7AsS6", "space_group": "P2_13", "property": "relaxed structure and ground state", "method": {"name": "rev-vdW-DF2", "program": "VASP 6.6.1", "in_general": "The crystal is relaxed with density functional theory in VASP, a plane-wave PAW code, using rev-vdW-DF2, a nonlocal van der Waals functional, with spin. DFT starts from a learned potential's guess (PET-MAD or PET-OMat) where that lies near the starting structure, and from the starting structure too where the guess goes far. A few collinear magnetic orders are tried wherever a moment survives, and the relaxation keeps the starting symmetry unless such an order lowers it. All this is at 0 K, for perfectly ordered crystals, without zero-point energy, spin–orbit coupling or a Hubbard U. VASP gives the energies, forces and stresses, and our own optimiser moves the atoms and the cell, with the stress corrected for the finite cutoff."}, "structure": {"cell": {"a": 10.479}, "sites": [["Ag", "4a", 0.3467, 0.3467, 0.3467], ["Ag", "12b", 0.0101, 0.2808, 0.0088], ["Ag", "12b", 0.075, 0.9006, 0.7362], ["As", "4a", 0.7484, 0.7484, 0.7484], ["S", "4a", 0.2143, 0.2143, 0.2143], ["S", "4a", 0.4797, 0.4797, 0.4797], ["S", "4a", 0.8711, 0.8711, 0.8711], ["S", "12b", 0.1274, 0.1202, 0.8642]], "relaxed_in": "rev-vdW-DF2", "starting_structure": "a measured one from the Crystallography Open Database", "before_relaxation": {"space_group": "P2_13", "cell": {"a": 10.475}, "sites": [["Ag", "4a", 0.354, 0.354, 0.354], ["Ag", "12b", 0.009, 0.2733, 0.0185], ["Ag", "12b", 0.0746, 0.9034, 0.7349], ["As", "4a", 0.7527, 0.7527, 0.7527], ["S", "4a", 0.2202, 0.2202, 0.2202], ["S", "4a", 0.4868, 0.4868, 0.4868], ["S", "4a", 0.8736, 0.8736, 0.8736], ["S", "12b", 0.1234, 0.1279, 0.8575]]}}, "values": {"volume_Å3_per_atom": 20.55, "density_g_per_cm3": 5.9, "formation_energy_eV_per_atom": -0.08, "band_gap_eV": 0.39, "least_direct_gap_eV": 0.39, "magnetic_order": "none"}, "measured": ["Measured at an unlisted temperature: a = 10.475 Å (Pertlik, Journal of Solid State Chemistry, 1994; COD 9012202). The relaxed volume is 0.1% larger. In the measured cell, the relaxed fractional coordinates put every atom within 0.14 Å of its measured place."], "notes_on_the_results": {"notes": ["Relaxed Ag₇AsS₆: space group P2_13, 56 atoms in the primitive cell, 20.55 Å³ per atom, 5.90 g/cm³", "Neighbours: Ag1 has 2 S at 2.40 and 2.41 Å (180° apart) and 3 Ag at 2.95 Å. Ag2 has 4 S (3 at 2.51 to 2.58 and 1 at 3.11 Å) and 2 Ag at 2.97 and 2.99 Å [AgS₄, with angles of 86 to 136°]. Ag3 has 4 S at 2.52 to 2.77 Å and 3 Ag (1 at 2.95, 1 at 2.97 and 1 at 2.99 Å) [AgS₄, with angles of 90 to 136°]. As has 4 S (3 at 2.21 and 1 at 2.23 Å) [AsS₄ tetrahedron]. S1 has 7 Ag (1 at 2.40, 3 at 2.52 and 3 at 3.11 Å). S2 has 7 Ag (1 at 2.41, 3 at 2.53 and 3 at 2.77 Å). S3 and S4 have 1 As at 2.21 to 2.23 Å and 3 Ag at 2.51 to 2.72 Å.", "Formation energy: −0.080 eV per atom, from fcc Ag (space group Fm-3m), grey As (space group R-3m) and orthorhombic S₈ (space group Fddd).", "Magnetism: no moments survive from a start with parallel spins.", "Band gap (rev-vdW-DF2): 0.39 eV, direct, at Γ."]}, "run_times": {"this_calculation": ["The learned potential PET-MAD, first guess at the structure, which DFT may not use (56 atoms): 13 s on 4 vCPUs (AMD EPYC).", "VASP, rev-vdW-DF2 single point, 3 runs (56 atoms): from 13 min (3×3×3 k-mesh) to 16 min (4 k-points, spin-polarised, light settings) on 32 vCPUs, summing to 43 min.", "The learned potential PET-OMat, finite-difference Hessian to precondition DFT's relaxation (56 atoms): 21 s on 4 vCPUs (Intel Xeon).", "VASP, rev-vdW-DF2 relaxation (56 atoms, 3×3×3 k-mesh, 5 steps): 38 min on 32 vCPUs (AMD EPYC).", "VASP, rev-vdW-DF2 single point with band energies (56 atoms, 3×3×3 k-mesh, bands at 45 k-points): 46 min on 32 vCPUs (AMD EPYC).", "Together these used 68 vCPU-hours."]}}